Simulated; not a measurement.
{"formula": "Ti3AlN", "space_group": "Pm-3m", "property": "surface energy and work function", "of": {"face": "(1 1 0)", "terminations": ["TiAlN, with 2 Ti at 1.45 Å beneath it as cut", "2 Ti, with TiAlN at 1.45 Å beneath it as cut"]}, "method": {"name": "r²SCAN on a slab", "program": "dft", "known_error": "In our r²SCAN tests, work functions were 0.2 eV too low on average and up to 0.7 (37 faces of 16 crystals), and five elements' mean surface energies within 21% of measurement; compounds' are untested."}, "notes": ["The surface stress is rough: in our test on one face of a metal, it went from 0.8 to 1.9 N/m with the mesh and the thickness.", "The cut breaks 25.1 Ti–Al (2.91 Å), 25.1 Ti–Ti (2.91 Å) and 8.4 Ti–N (2.06 Å) bonds per nm², for the two new faces together.", "The slab's two sides differ, so its energy and stress are their means, and any pair of numbers is in the order of the terminations.", "The slab is bare and stoichiometric. A learned potential (PET-OMat) chose its cut and starting positions, from which r²SCAN relaxed it, with its middle held. A reconstruction may have been missed, and no other thickness was tried.", "The remaining notes are on the crystal's structure and ground state.", "A real form can lie above another if it is made at high pressure or temperature. DFT can also misrank two forms, as r²SCAN puts rutile above anatase, and hcp Co above bcc."], "structure": {"cell": {"a": 4.111}, "sites": [["Ti", "3c", 0, 0.5, 0.5], ["Al", "1a", 0, 0, 0], ["N", "1b", 0.5, 0.5, 0.5]], "relaxed_in": "r²SCAN", "starting_structure": "a calculated one from the Materials Project", "slab": {"atoms": 25, "thickness_A": 14.5, "surface_cell": {"a": 4.11, "b": 5.81, "gamma": 90.0}}}, "values": {"mean_surface_energy_J_per_m2": 2.47, "work_function_eV": [3.63, 3.38], "mean_tensile_surface_stress_averaged_over_directions_N_per_m": 2.2, "outer_atoms_move_out_from_slab_middle_A": [{"Al": -0.14, "Ti": 0.12, "N": -0.04}, {"Ti": -0.1}]}, "ground_state": {"method": "r²SCAN", "program": "dft", "energy_above_hull_meV_per_atom": 55, "magnetic_order": "none"}, "notes_on_the_results": {"notes": ["Another cut of this face gives 2.34 J/m².", "The remaining notes are on the crystal's structure and ground state.", "The crystal lies 55 meV per atom above another structure of this formula, one built by analogy with a form of Hf₃AlN, in space group Cmcm."]}, "run_times": {"this_property": ["The learned potential PET-OMat, screening and relaxations of candidate slabs, 3 runs (at most 112 atoms): from 24 s (1 face) to 2.9 min (7 faces) on 16 vCPUs, summing to 4.5 min.", "r²SCAN relaxation in a fixed cell, 5 runs (cell with vacuum): from 38 s (20 atoms, 81 k-points, 6 steps) to 12 min (60 atoms, 28 k-points, 6 steps) on 16 vCPUs, summing to 18 min.", "r²SCAN single point, 6 runs: from 11 s (20 atoms, 196 k-points, cell with vacuum) to 96 s (60 atoms, 60 k-points, cell with vacuum) on 16 vCPUs (AMD EPYC), summing to 3.8 min.", "r²SCAN single point, 3 runs (5 atoms): from 8 s (3,136 k-points) to 17 s (2,800 k-points) on 4 vCPUs (AMD EPYC), summing to 41 s.", "Together these used 7.1 vCPU-hours.", "These runs were for 5 cuts of its faces together."]}}